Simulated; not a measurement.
{"formula": "Sr12Pd5In", "space_group": "Immm", "property": "plasma frequency and Fermi velocity", "method": {"name": "r²SCAN", "program": "The DFT code and BoltzTraP2 26.3.1", "known_error": "In our tests on 28 metals, its plasma frequencies missed the measured ones by 13% in the median and were mostly too high, most of all in the magnets Fe and FeSn, at 1.7 and 2.6 times the measured."}, "notes": ["BoltzTraP2 interpolated the bands from 1017 irreducible k-points. The sums over the Fermi surface are at 300 K, without spin–orbit coupling. The plasma frequency is Drude's, unscreened. All electrons are taken to have one mean free path λ, which isn't calculated. Correlations that make electrons heavier are left out.", "These are the figures of the magnetic order that is given, and can change much with that order.", "The remaining notes are on the crystal's structure and ground state.", "r²SCAN can give a metal moments that are too large, or that the real one lacks, and can choose the wrong order."], "values": {"plasma_frequency_eV": 1.87, "rms_fermi_velocity_1e5_m_per_s": 2.47, "resistivity_times_mean_free_path_1e-16_ohm_m2": 39.4, "lowest_plasma_frequency_eV": 1.78, "highest_plasma_frequency_eV": 1.92, "resistivity_times_mean_free_path_along_best_axis_1e-16_ohm_m2": 36.6, "resistivity_times_mean_free_path_along_worst_axis_1e-16_ohm_m2": 41.4, "spin_polarisation_of_current_percent": -1}, "structure": {"cell": {"a": 10.151, "b": 10.814, "c": 11.466}, "sites": [["Sr", "8l", 0, 0.1832, 0.231], ["Sr", "8m", 0.3198, 0, 0.3398], ["Sr", "8n", 0.2871, 0.1729, 0], ["Pd", "2a", 0, 0, 0], ["Pd", "4g", 0, 0.3193, 0], ["Pd", "4j", 0.5, 0, 0.1222], ["In", "2c", 0.5, 0.5, 0]], "relaxed_in": "r²SCAN", "starting_structure": "a calculated one from the Alexandria database"}, "ground_state": {"method": "r²SCAN", "program": "dft", "energy_above_hull_meV_per_atom": 57, "magnetic_order": "ferromagnetic"}, "notes_on_the_results": {"notes": ["The plasma frequency is 1.92 eV along a, 1.92 along b and 1.78 along c, with a root mean square of 1.87.", "The resistivity times λ is 36.6 × 10⁻¹⁶ Ω m² along a, 40.3 along c and 41.4 along b, with a harmonic mean of 39.4.", "The mean plasma frequency is 1.32 eV for the majority spin and 1.33 eV for the minority spin, which add in squares. In these sums the two spins have 0.32 and 0.45 states per eV and atom, with root-mean-square velocities of 2.68 and 2.30 × 10⁵ m/s. With one relaxation time, the current's spin polarisation is 1%, in favour of the minority spin."]}, "run_times": {"this_property": ["r²SCAN single point with band energies, 11 runs (18 atoms, 192 k-points, spin-polarised): from 2.1 min (bands at 27 k-points) to 9.8 min (bands at 339 k-points) on 16 vCPUs, summing to 57 min.", "BoltzTraP2, band interpolation and Boltzmann transport, 5 runs (18 atoms): from 2 s (16 bands, 27 irreducible k-points) to 10 s (18 bands, 1,017 irreducible k-points) on 4 vCPUs (AMD EPYC), summing to 22 s.", "Together these used 15 vCPU-hours."]}}